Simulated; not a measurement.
{"material": "amorphous Zn₆₇W₂₀Ge₁₃ oxide", "nominal_atomic_percent": {"Ge": 5.14, "O": 60.47, "W": 7.91, "Zn": 26.48}, "how_its_cells_were_made": "The learned potential PET-MAD-S 1.6 cooled 6 melts of about 100 atoms (starting temperature 2500 to 4200 K) at 55 to 93 K/ps, with its pressure corrected to DFT's, to 45% of their starting temperature, and then to 300 K in a few ps. VASP, in r²SCAN+rVV10 without spin, then relaxed each glass's atoms and volume at 0 K. Springs kept the hot anions from pairing. So fast a quench leaves more disorder than a real glass has, and the composition may really crystallise or unmix.", "cell": "Number 5 of 6. One cell's values scatter about the glass's.", "atoms_in_the_cell": {"Ge": 5, "O": 60, "W": 8, "Zn": 26}, "structure": {"method": "A learned potential's quench, last relaxed in r²SCAN+rVV10 by our DFT code.", "cubic_cell_side_angstrom": 11.012, "positions_angstrom": {"Ge": [[4.19, 9.88, 2.27], [8.92, 8.85, 4.12], [9.61, 5.63, 9.89], [5.58, 5.51, 3.62], [5.95, 9.48, 8.17]], "O": [[10.93, 8.7, 1.55], [0.22, 8.35, 7.19], [6.81, 5.65, 7.01], [5.43, 3.28, 10.99], [5.67, 10.51, 6.78], [9.83, 2.61, 3.94], [3.73, 1.67, 10.0], [9.65, 10.96, 0.32], [5.18, 2.68, 5.48], [2.51, 2.76, 1.3], [8.32, 3.27, 6.77], [10.92, 5.93, 10.92], [4.27, 4.83, 9.17], [1.22, 4.6, 6.55], [8.59, 10.24, 2.98], [7.59, 9.1, 8.65], [8.27, 7.52, 3.16], [3.83, 5.48, 3.57], [8.2, 0.63, 7.73], [2.51, 10.07, 7.71], [10.62, 8.65, 4.35], [7.9, 8.95, 5.56], [2.44, 3.34, 4.45], [9.02, 6.93, 8.81], [5.31, 10.49, 3.5], [9.85, 4.44, 8.61], [3.82, 0.1, 1.13], [3.16, 8.39, 5.52], [7.07, 1.13, 4.59], [7.8, 8.7, 0.59], [9.5, 6.27, 5.72], [11.01, 9.27, 9.4], [2.78, 9.01, 2.86], [8.03, 5.55, 10.73], [10.6, 1.96, 8.24], [5.02, 8.54, 1.47], [10.81, 2.69, 0.66], [3.62, 0.62, 5.02], [3.25, 2.74, 7.54], [5.42, 7.89, 7.46], [3.87, 5.36, 6.23], [2.46, 8.95, 10.25], [6.16, 5.75, 1.94], [0.81, 1.6, 5.9], [6.95, 4.57, 4.31], [1.7, 3.43, 9.65], [5.09, 2.24, 2.83], [5.64, 6.88, 10.21], [5.91, 2.75, 8.18], [8.24, 2.53, 9.83], [1.4, 0.53, 10.71], [2.36, 7.17, 8.29], [8.04, 3.14, 1.9], [5.0, 9.82, 9.57], [9.74, 5.36, 2.47], [0.57, 0.3, 3.33], [1.52, 6.32, 4.47], [5.74, 7.16, 4.24], [9.55, 0.08, 5.37], [6.97, 0.49, 0.89]], "W": [[10.71, 1.14, 4.62], [8.27, 10.34, 1.17], [1.4, 2.32, 0.02], [2.4, 4.93, 5.25], [1.57, 8.76, 8.48], [8.84, 2.21, 8.19], [5.24, 1.3, 4.31], [4.34, 3.03, 8.91]], "Zn": [[7.76, 2.76, 3.76], [7.99, 5.07, 1.55], [7.48, 7.56, 10.0], [0.9, 9.36, 3.06], [6.54, 7.79, 2.32], [8.78, 5.42, 7.22], [6.7, 7.4, 5.94], [9.5, 8.74, 8.2], [3.66, 7.2, 6.87], [7.57, 10.85, 6.05], [5.55, 5.17, 0.09], [0.43, 9.87, 0.16], [8.79, 5.78, 4.1], [2.68, 2.01, 5.91], [0.61, 3.67, 8.09], [5.6, 6.08, 8.42], [4.33, 8.26, 10.63], [3.4, 7.46, 3.88], [3.35, 10.78, 10.2], [10.56, 6.88, 1.52], [3.83, 10.02, 6.09], [4.33, 1.99, 1.04], [6.41, 3.84, 6.4], [7.14, 2.41, 0.35], [10.03, 3.48, 2.15], [0.15, 7.25, 5.62]]}}, "density": {"method": "The volume that VASP's r²SCAN+rVV10 gave after the learned potential's quench.", "known_error": "It was 4% from the measured density (root mean square) in 45 oxide glasses and dense films.", "g_per_cm3": 5.59}, "thermal_conductivity": {"method": "Calculated by the harmonic theory of Allen and Feldman, in r²SCAN+rVV10 without spin, by our plane-wave PAW DFT code. That relaxed the cell's atoms again at its volume, to 0.003 eV/Å, and found its force constants by perturbation theory, at 500 eV and Γ. They were interpolated to 4×4×4 wavevectors, with the long-ranged forces of the Born charges. A mode's diffusivity sums its couplings to the others by the heat flux, and we gave that sum's delta function a Gaussian's standard deviation of 0.96 meV, which is four spacings of the lower half of the modes. The modes have Bose–Einstein statistics, and the structure is frozen at every temperature. Anharmonicity, the long free paths of sound waves, any electrons' heat and a film's interfaces are left out.", "known_error": "It usually reads low, and it failed its check on films. For about 55 bulk oxide glasses at room temperature, it gave a median 0.8 of the measured value, and 0.65 to 1.1 for eight in ten. About a quarter of those were measured as diffusivities, which we multiplied by our own heat capacities. For 19 oxide and nitride films the median was 0.8 too, but that range was 0.5 to 1.6, and it predicted the changes between one laboratory's films no better than assuming none. In–Zn and In–Ga–Zn oxides read 0.45 to 0.75, and no oxide of Hf or Zr could be checked. Other temperatures are nearly unchecked, and the cold values can be much lower still, as Si₃N₄'s was at 100 K.", "at_300_k_w_per_m_k": 0.535, "along_x_y_and_z_at_300_k_w_per_m_k": [0.545, 0.516, 0.545], "by_temperature_w_per_m_k": {"100 K": 0.337, "150 K": 0.421, "200 K": 0.474, "250 K": 0.51, "300 K": 0.535, "400 K": 0.568, "500 K": 0.587, "600 K": 0.599}}, "dielectric_response": {"method": "Perturbation theory in r²SCAN+rVV10 by our DFT code, on a shifted 2×2×2 mesh, with the ions' part from the harmonic modes at Γ. One soft mode can dominate that part in a cell.", "known_error": "These weren't themselves checked against measurements. In 356 oxide cells both constants were a median 2% above those of a method in VASP, whose static constant erred by about 25% against measured oxides. That one was 1.6 to 1.8 times too high for five of nine films with much La or Zr, and only 0.4 to 0.6 of the four highest measured constants, those of Nb₂O₅, SrTa₂O₆, LaLuO₃ and a bismuth borate.", "electronic_dielectric_constant": 3.59, "static_dielectric_constant": 11.7, "mean_born_charges_e": {"Ge": 3.23, "O": -1.84, "W": 4.62, "Zn": 2.2}}, "run_times": ["r²SCAN+rVV10 relaxation, perturbation theory with a field and Allen–Feldman sums in our DFT code (99 atoms): 770 s on 16 vCPUs (AMD EPYC)."]}